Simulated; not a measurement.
{"formula": "LiPtBr4", "space_group": "P2_1/c", "property": "effective masses", "method": {"name": "r²SCAN+rVV10 without spin–orbit coupling or phonons, as the bare bands' conductivity masses, averaged over each edge's carriers at 300 K", "program": "The DFT code and BoltzTraP2 26.3.1"}, "notes": ["The layers lie in the ab plane.", "A carrier's mass is the harmonic mean over directions.", "The distance to the next band is the least at one k-point, among the states within 0.1 eV of the edge.", "The masses are averaged over magnetic domains.", "Spin–orbit coupling on its heavy atoms can change the masses markedly.", "The moments are held in their order, which a real crystal may have lost at 300 K. Another order, even of nearly the same energy, can halve or double a heavy mass.", "The magnetic cell is 4 times as large as the crystal's primitive cell. That folds the bands, so the next band can be the same one, brought from another wavevector.", "The remaining notes are on the crystal's structure and ground state.", "Without a U, the gap in r²SCAN+rVV10 of a compound with moments on an open d shell can be several times too narrow.", "The magnetic orders were compared without spin–orbit coupling, which is strong on Pt, and can change which is lowest.", "r²SCAN+rVV10 can choose the wrong magnetic order, or give one to a crystal that really has none."], "caution": "Some of these results are doubtful; see the notes after them.", "structure": {"cell": {"a": 6.482, "b": 3.851, "c": 12.239, "beta": 101.48}, "sites": [["Li", "2a", 0, 0, 0], ["Pt", "2d", 0.5, 0, 0.5], ["Br", "4e", 0.1439, 0.0002, 0.3795], ["Br", "4e", 0.3872, 0.5543, 0.622]], "relaxed_in": "r²SCAN+rVV10", "starting_structure": "a calculated one from the Alexandria database"}, "values": {"electron_mass_mₑ": 8.3, "electron_masses_by_direction_mₑ": {"along b": 3.9, "along a": 13, "normal to the ab plane": 36}, "electron_mass_within_layers_mₑ": 6.0, "electron_density_of_states_mass_mₑ": 8.1, "effective_density_of_conduction_states_at_300_K_per_cm3": 5.8e+20, "distance_to_the_next_conduction_band_of_its_spin_eV": 0.0, "hole_mass_mₑ": 9.8, "hole_masses_by_direction_mₑ": {"along b": 4.7, "at 12° from [10−1]": 15, "at 22° from [101]": 39}, "hole_mass_within_layers_mₑ": 7.7, "hole_density_of_states_mass_mₑ": 9.6, "effective_density_of_valence_states_at_300_K_per_cm3": 7.4e+20, "distance_to_the_next_valence_band_of_its_spin_eV": 0.0}, "ground_state": {"method": "r²SCAN+rVV10", "program": "dft", "energy_above_hull_meV_per_atom": 49, "magnetic_order": "antiferromagnetic"}, "notes_on_the_results": {"notes": ["The gap of these bands, 0.82 eV, is well under HSE06's, 1.65, so their edges may be other states than the real ones, or have other shapes.", "A check of the slopes at some points suggests that the interpolation makes the holes about 8% too heavy."], "on_the_method": {"known_error": "We have no test on magnets or on bands as narrow as its electrons' and holes', whose masses depend strongly on the functional, and whose real carriers often hop as small polarons."}}, "run_times": {"this_property": ["r²SCAN+rVV10 single point with band energies, 9 runs (48 atoms, 36 k-points, spin-polarised): from 59 s (bands at 2 k-points) to 6.9 min (bands at 160 k-points) on 16 vCPUs (Intel Xeon), summing to 42 min.", "BoltzTraP2, band interpolation and Boltzmann transport (48 atoms, 22 bands, 448 irreducible k-points): 5 s on 4 vCPUs (Intel Xeon).", "Together these used 11 vCPU-hours."]}}